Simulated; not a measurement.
{"formula": "Sc5Mg4Ni", "space_group": "P4/mmm", "property": "relaxed structure and formation energy", "method": {"name": "r²SCAN", "program": "dft", "known_error": "On alloys and other crystals with few anions or none in our tests, it missed measured formation enthalpies by 0.05 eV per atom and volumes by 1.5% on average. Its competing phases and elements may have used any of our builds. Put on one zero, their energies agreed within 0.13 meV per atom in nine of ten, but about one magnetic run in fifty ended in another state."}, "notes": ["A learned potential took the relaxation's first steps, and DFT finished it. No distortion of lower symmetry was looked for, except any that an order of spins or orbitals brings, so the crystal may be unstable against one.", "The hull is built from a list of measured and predicted phases of these elements, in the same method. Most of those were relaxed by a learned potential and then loosely by DFT, which in a few left the potential's cell as it was.", "In our tests the cohesive energies of 22 transition metals missed by 0.4 eV per atom on average, and a compound carries its elements' errors in proportion.", "The states at the Fermi level are averaged over about 0.1 eV.", "A label such as Sc1 counts that element's sites, in the structure's order.", "The formation energy is relative to hcp Sc (ferromagnetic in r²SCAN, unlike the real metal; the moments lower that metal by about 40 meV per Sc atom), hcp Mg and ferromagnetic fcc Ni.", "Our list of phases has no other structure of this formula, so none was compared."], "values": {"formation_energy_eV_per_atom": -0.112, "energy_above_hull_meV_per_atom": 24, "cohesive_energy_eV_per_atom": 3.28, "band_gap_eV": 0.0, "states_at_fermi_level_per_eV_per_atom": 0.79, "unenhanced_sommerfeld_coefficient_mJ_per_K2_per_mol_of_atoms": 1.86, "density_g_per_cm3": 2.9, "volume_Å3_per_atom": 21.82, "magnetic_order": "none", "dimensions_of_bonding": 3, "is_polar": false, "nearest_neighbours_Å": {"Sc–Ni": 2.73, "Sc–Mg": 3.18}, "neighbours": {"Sc1": "8 Mg at 3.20 Å and 4 Sc at 3.22 Å [cuboctahedron]", "Sc2": "8 Mg (4 at 3.18 and 4 at 3.20 Å) and 4 Sc at 3.22 Å [cuboctahedron]", "Sc3": "4 Ni at 2.73 Å, 5 Sc (1 at 3.00 and 4 at 3.22 Å) and 4 Mg at 3.24 Å", "Mg1": "8 Sc at 3.20 Å and 4 Mg at 3.22 Å [cuboctahedron]", "Mg2": "8 Sc (4 at 3.18 and 4 at 3.24 Å) and 4 Mg at 3.22 Å [cuboctahedron]", "Ni": "8 Sc at 2.73 Å [cube]"}, "shortest_distances_of_other_pairs_Å": {"Ni–Ni": 3.22, "Mg–Ni": 3.8}, "lowest_mixture_of_other_formulas": [{"formula": "ScMg", "space_group": "Pm-3m", "share_of_atoms": 0.55, "formation_energy_eV_per_atom": -0.039, "structure_is_from": "the Materials Project"}, {"formula": "Sc9Mg5Ni4", "space_group": "P4/mmm", "share_of_atoms": 0.45, "formation_energy_eV_per_atom": -0.255, "structure_is_by_analogy": true}], "energy_above_that_mixture_meV_per_atom": 24}, "structure": {"cell": {"a": 3.224, "c": 20.993}, "sites": [["Sc", "1a", 0, 0, 0], ["Sc", "2g", 0, 0, 0.2134], ["Sc", "2g", 0, 0, 0.4286], ["Mg", "2h", 0.5, 0.5, 0.1067], ["Mg", "2h", 0.5, 0.5, 0.3189], ["Ni", "1d", 0.5, 0.5, 0.5]], "relaxed_in": "r²SCAN", "before_relaxation": {"source": "a calculated one from the Alexandria database", "space_group": "P4/mmm", "cell": {"a": 3.211, "c": 21.334}, "sites": [["Sc", "1a", 0, 0, 0], ["Sc", "2g", 0, 0, 0.2136], ["Sc", "2g", 0, 0, 0.4285], ["Mg", "2h", 0.5, 0.5, 0.1067], ["Mg", "2h", 0.5, 0.5, 0.3186], ["Ni", "1d", 0.5, 0.5, 0.5]]}}, "notes_on_the_results": {"notes": ["The relaxed crystal is itself among the listed phases, one from Alexandria.", "No lower state came from starting with parallel or opposed spins. The first, coarse run had moments, which died in the relaxation."]}, "run_times": {"relaxation_and_ground_state": ["The learned potential PET-OMat, first guess at the structure, which DFT may not use (10 atoms): 8 s on 4 vCPUs (Intel Xeon).", "r²SCAN single point, 15 runs: from 11 s (10 atoms, 144 k-points, light settings) to 32 s (10 atoms, 144 k-points, spin-polarised, light settings) on 4 vCPUs (AMD EPYC), summing to 5.5 min.", "r²SCAN single point, 2 runs (20 atoms, 72 k-points, spin-polarised, light settings): 11 to 17 s each on 16 vCPUs (AMD EPYC).", "r²SCAN relaxation, 2 runs (10 atoms, 196 k-points, spin-polarised, 5 steps): 20 to 24 s each on 16 vCPUs (AMD EPYC).", "r²SCAN single point with band energies (10 atoms, 196 k-points, bands at 120 k-points): 20 s on 16 vCPUs (AMD EPYC).", "Together these used 47 vCPU-minutes."]}}